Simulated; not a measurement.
{"formula": "TaPd15Sn4", "space_group": "P4/mmm", "property": "optical response and colour of a metal", "method": {"name": "r²SCAN", "program": "dft", "known_error": "In our tests on 21 metals, its reflectance near 633 nm missed the measured one by 4 percentage points in the median, but by 19 to 28 in copper, TiN and AuAl₂, and in an earlier test by 38 in VN."}, "notes": ["The spectrum is that of independent particles, without local fields or spin–orbit coupling. The free electrons' damping isn't calculated, but taken as 0.1 eV. The transitions between bands are smeared by 0.1 eV, and their lifetimes, which would smooth peaks and dips, are left out.", "A reflectance is a flat surface's at normal incidence, and the colour is that of its mirror reflection in daylight. They and ε are means over polarisations. The film is free-standing and has that mean ε, and the sunlight is AM1.5G. The sphere is far smaller than the wavelength, and a value for a range is a mean over photon energy.", "The lowest plasmon is taken as the first energy at which ε₁ rises through zero with an ε₂ under 2, or under 5 if that zero is sharp."], "values": {"unscreened_plasma_energy_of_free_electrons_eV": 1.99, "least_unscreened_plasma_energy_over_polarisations_eV": 1.35, "polarisation_of_plasmon_and_onset": "across c", "lowest_plasmon_eV": null, "interband_onset_eV": null, "reflectance_percent": {"450 nm": 59, "550 nm": 64, "633 nm": 67, "650 nm": 67}, "permittivity_at_633_nm": {"ε1": -8.5, "ε2": 35}, "interband_ε2": {"0.5 eV": 41, "0.75 eV": 41, "1 eV": 44, "1.25 eV": 53, "1.5 eV": 49, "2 eV": 33, "3 eV": 14, "5 eV": 6.4}, "plasmonic_quality_−ε1/ε2_at_633_nm": 0.24, "colour_CIELAB": {"L*": 84, "a*": 0, "b*": 4, "C*": 4}, "sunlight_absorbed_by_an_opaque_piece_percent": 37, "daylight_through_a_10_nm_film_percent": 15, "width_of_hyperbolic_range_eV": 0.0, "absorption_of_a_small_sphere_in_water_um2_per_um3": {"400 to 700 nm": 13, "700 to 1350 nm": 2.5}, "mean_interband_ε2_from_800_to_2500_nm": 46}, "structure": {"cell": {"a": 3.984, "c": 19.977}, "sites": [["Ta", "1a", 0, 0, 0], ["Pd", "1c", 0.5, 0.5, 0], ["Pd", "2e", 0, 0.5, 0.5], ["Pd", "2h", 0.5, 0.5, 0.1959], ["Pd", "2h", 0.5, 0.5, 0.3987], ["Pd", "4i", 0, 0.5, 0.0941], ["Pd", "4i", 0, 0.5, 0.2984], ["Sn", "2g", 0, 0, 0.2014], ["Sn", "2g", 0, 0, 0.4004]], "relaxed_in": "r²SCAN", "starting_structure": "a calculated one from the Alexandria database"}, "ground_state": {"method": "r²SCAN", "program": "dft", "energy_above_hull_meV_per_atom": 0, "magnetic_order": "none"}, "notes_on_the_results": {"notes": ["The free electrons' plasma energy is 1.99 eV (2.2 across c and 1.3 along c). The plasmon is given for light polarised across c, where the crystal conducts best. That polarisation's ε₁ first rises through zero at 0.26 eV, but with an ε₂ of 60 that is too damped to count as a plasmon. That polarisation has no plasmon up to 24 eV.", "Up to 8 eV, the mean ε₂ of the transitions between bands has a local peak of 53 at 1.3 eV. For light polarised across c, the ε₂ of the transitions between bands is already over 1 at 0.3 eV, the lowest energy that is looked at, so no onset is given.", "The absorption of a small sphere of it in water has no strong, clear peak between 0.5 and 5 eV, but rises to 73 μm² per μm³ by 5 eV. The sphere's plasmon needs ε₁ near −3.5 and a small ε₂."]}, "run_times": {"this_property": ["r²SCAN single point with independent-particle optics (20 atoms, 256 k-points, 128-point k-mesh for the optics, 349 bands, k·p interpolation between the k-points): 3.1 min on 16 vCPUs (Intel Xeon)."]}}